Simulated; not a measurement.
{"formula": "C13H10Cl2O3S", "space_group": "P-1", "property": "electric field gradients and quadrupole couplings", "method": {"name": "r²SCAN+rVV10", "program": "dft", "known_error": "In our tests on 74 crystals, 83 quadrupole couplings of various elements lay typically 10% from the measured ones, and within 25% four times in five, though small ones can be far off."}, "notes": ["The gradients are for atoms at rest. Vzz is the tensor's principal value of largest size. A coupling is the size of eQVzz/h, for the isotope's tabulated quadrupole moment Q (Stone, IAEA, INDC(NDS)-0833, 2021). A site's number counts its element's sites in the structure's order.", "Our tests had no ²H. Where water or a CH₃, NH₃ or NH₄ group turns, a measured coupling is an average, and can be far smaller.", "The remaining notes are on the crystal's structure and ground state.", "In a crystal of molecules, the gap in r²SCAN+rVV10 was typically 35 to 45% narrower than by G₀W₀ in our tests."], "caution": "Some of these results are doubtful; see the notes after them.", "structure": {"cell": {"a": 7.712, "b": 8.33, "c": 10.471, "alpha": 99.31, "beta": 94.83, "gamma": 105}, "sites": [["C", "2i", 0.0404, 0.2664, 0.0576], ["C", "2i", 0.0476, 0.5975, 0.7459], ["C", "2i", 0.0721, 0.3287, 0.1922], ["C", "2i", 0.1147, 0.7198, 0.0139], ["C", "2i", 0.1726, 0.1892, 0.9924], ["C", "2i", 0.2005, 0.5843, 0.8202], ["C", "2i", 0.2427, 0.913, 0.4534], ["C", "2i", 0.2361, 0.6455, 0.9543], ["C", "2i", 0.2672, 0.7577, 0.4006], ["C", "2i", 0.3018, 0.9885, 0.5833], ["C", "2i", 0.3481, 0.6735, 0.4812], ["C", "2i", 0.3837, 0.9034, 0.6625], ["C", "2i", 0.4045, 0.7449, 0.612], ["H", "2i", 0.0231, 0.5497, 0.6416], ["H", "2i", 0.1165, 0.1204, 0.8937], ["H", "2i", 0.1406, 0.7697, 0.1179], ["H", "2i", 0.1924, 0.3192, 0.2483], ["H", "2i", 0.2151, 0.103, 0.0485], ["H", "2i", 0.2245, 0.7026, 0.2984], ["H", "2i", 0.2949, 0.2878, 0.986], ["H", "2i", 0.2852, 0.1114, 0.6218], ["H", "2i", 0.3554, 0.6342, 1.0106], ["H", "2i", 0.3669, 0.5512, 0.4435], ["O", "2i", 0.2588, 0.3813, 0.6235], ["O", "2i", 0.4769, 0.4531, 0.8271], ["O", "2i", 0.486, 0.6618, 0.6935], ["S", "2i", 0.3537, 0.4986, 0.7393], ["Cl", "2i", 0.1379, 0.0182, 0.3549], ["Cl", "2i", 0.4629, 0.9969, 0.8233]], "relaxed_in": "r²SCAN+rVV10", "starting_structure": "a measured one from the Crystallography Open Database"}, "values": {"sites": {"C1": {"Vzz_1e21_V_per_m2": 3.82, "asymmetry": 0.14}, "C2": {"Vzz_1e21_V_per_m2": 3.18, "asymmetry": 0.26}, "C3": {"Vzz_1e21_V_per_m2": 2.8, "asymmetry": 0.02}, "C4": {"Vzz_1e21_V_per_m2": 2.68, "asymmetry": 0.09}, "C5": {"Vzz_1e21_V_per_m2": 0.82, "asymmetry": 0.14}, "C6": {"Vzz_1e21_V_per_m2": -2.11, "asymmetry": 0.62}, "C7": {"Vzz_1e21_V_per_m2": -3.39, "asymmetry": 0.67}, "C8": {"Vzz_1e21_V_per_m2": 3.34, "asymmetry": 0.26}, "C9": {"Vzz_1e21_V_per_m2": 2.4, "asymmetry": 0.2}, "C10": {"Vzz_1e21_V_per_m2": 2.3, "asymmetry": 0.43}, "C11": {"Vzz_1e21_V_per_m2": 2.63, "asymmetry": 0.22}, "C12": {"Vzz_1e21_V_per_m2": -3.1, "asymmetry": 0.8}, "C13": {"Vzz_1e21_V_per_m2": 3.26, "asymmetry": 0.85}, "H1": {"Vzz_1e21_V_per_m2": 2.86, "asymmetry": 0.06, "isotope": "2H", "quadrupole_coupling_size_MHz": 0.198, "highest_NQR_line_MHz": 0.151}, "H2": {"Vzz_1e21_V_per_m2": 2.81, "asymmetry": 0.04, "isotope": "2H", "quadrupole_coupling_size_MHz": 0.194, "highest_NQR_line_MHz": 0.148}, "H3": {"Vzz_1e21_V_per_m2": 2.88, "asymmetry": 0.07, "isotope": "2H", "quadrupole_coupling_size_MHz": 0.199, "highest_NQR_line_MHz": 0.153}, "H4": {"Vzz_1e21_V_per_m2": 2.83, "asymmetry": 0.07, "isotope": "2H", "quadrupole_coupling_size_MHz": 0.195, "highest_NQR_line_MHz": 0.15}, "H5": {"Vzz_1e21_V_per_m2": 2.78, "asymmetry": 0.04, "isotope": "2H", "quadrupole_coupling_size_MHz": 0.192, "highest_NQR_line_MHz": 0.146}, "H6": {"Vzz_1e21_V_per_m2": 2.91, "asymmetry": 0.07, "isotope": "2H", "quadrupole_coupling_size_MHz": 0.201, "highest_NQR_line_MHz": 0.155}, "H7": {"Vzz_1e21_V_per_m2": 2.75, "asymmetry": 0.03, "isotope": "2H", "quadrupole_coupling_size_MHz": 0.19, "highest_NQR_line_MHz": 0.144}, "H8": {"Vzz_1e21_V_per_m2": 2.79, "asymmetry": 0.07, "isotope": "2H", "quadrupole_coupling_size_MHz": 0.193, "highest_NQR_line_MHz": 0.148}, "H9": {"Vzz_1e21_V_per_m2": 2.79, "asymmetry": 0.06, "isotope": "2H", "quadrupole_coupling_size_MHz": 0.192, "highest_NQR_line_MHz": 0.147}, "H10": {"Vzz_1e21_V_per_m2": 2.87, "asymmetry": 0.07, "isotope": "2H", "quadrupole_coupling_size_MHz": 0.198, "highest_NQR_line_MHz": 0.152}, "O1": {"Vzz_1e21_V_per_m2": 11.2, "asymmetry": 0.21, "isotope": "17O", "quadrupole_coupling_size_MHz": 6.91, "highest_NQR_line_MHz": 2.05}, "O2": {"Vzz_1e21_V_per_m2": 11.6, "asymmetry": 0.09, "isotope": "17O", "quadrupole_coupling_size_MHz": 7.2, "highest_NQR_line_MHz": 2.16}, "O3": {"Vzz_1e21_V_per_m2": -16.8, "asymmetry": 0.98, "isotope": "17O", "quadrupole_coupling_size_MHz": 10.4, "highest_NQR_line_MHz": 2.75}, "S": {"Vzz_1e21_V_per_m2": 8.58, "asymmetry": 0.13, "isotope": "33S", "quadrupole_coupling_size_MHz": 14.4, "highest_NQR_line_MHz": 7.22}, "Cl1": {"Vzz_1e21_V_per_m2": 35.4, "asymmetry": 0.12, "Vzz_axis": "towards a neighbouring C", "isotope": "35Cl", "quadrupole_coupling_size_MHz": 70.0, "highest_NQR_line_MHz": 35.1}, "Cl2": {"Vzz_1e21_V_per_m2": 36.5, "asymmetry": 0.15, "Vzz_axis": "towards a neighbouring C", "isotope": "35Cl", "quadrupole_coupling_size_MHz": 72.2, "highest_NQR_line_MHz": 36.2}}}, "ground_state": {"method": "r²SCAN+rVV10", "program": "dft", "energy_above_hull_meV_per_atom": 261, "magnetic_order": "none"}, "notes_on_the_results": {"notes": ["By Löwdin's projections, Cl1's p orbital along the axis of Vzz holds 1.27 electrons, and the two across it 1.94 each on average; Cl2's p orbital along the axis of Vzz holds 1.26 electrons, and the two across it 1.93 each on average. These counts move charge from anions to cations, so they compare only between sites with like neighbours, and to about 0.03 electron. In our tests such counts followed large changes of a gradient, but not always those of about 10%.", "Where the asymmetry is near 1, Vzz's sign and axis say little."]}, "run_times": {"this_property": ["r²SCAN+rVV10 single point with electric field gradients (58 atoms, 75 k-points): 31 s on 16 vCPUs (AMD EPYC).", "r²SCAN+rVV10 single point (58 atoms, 75 k-points): 40 s on 16 vCPUs (AMD EPYC).", "Together these used 19 vCPU-minutes."]}}